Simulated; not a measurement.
{"formula": "La2Ag2As3", "space_group": "C2/m", "property": "effective masses", "method": {"name": "r²SCAN without spin–orbit coupling or phonons, as the bare bands' conductivity masses, averaged over each edge's carriers at 300 K", "program": "The DFT code and BoltzTraP2 26.3.1"}, "notes": ["A carrier's mass is the harmonic mean over directions.", "The distance to the next band is the least at one k-point, among the states within 0.1 eV of the edge.", "Coordinates of k are in the reciprocal axes of the conventional cell."], "caution": "Some of these results are doubtful; see the notes after them.", "structure": {"cell": {"a": 15.846, "b": 4.376, "c": 12.137, "beta": 125.87}, "sites": [["La", "4i", 0.1055, 0, 0.44], ["La", "4i", 0.2394, 0, 0.8383], ["Ag", "4i", 0.0857, 0, 0.1521], ["Ag", "4i", 0.4529, 0, 0.1801], ["As", "4i", 0.1273, 0, 0.9706], ["As", "4i", 0.3347, 0, 0.678], ["As", "4i", 0.4214, 0, 0.3811]], "relaxed_in": "r²SCAN", "starting_structure": "a calculated one from the Alexandria database"}, "values": {"electron_mass_mₑ": 0.31, "electron_masses_by_direction_mₑ": {"at 6° from the normal to the ab plane": 0.14, "along b": 0.63, "at 6° from a": 1.2}, "electron_density_of_states_mass_mₑ": 0.42, "effective_density_of_conduction_states_at_300_K_per_cm3": 6.9e+18, "conduction_bottom_at": "zone-boundary point k = (1, 0, 0)", "distance_to_the_next_conduction_band_eV": 0.22, "hole_mass_mₑ": 0.34, "hole_masses_by_direction_mₑ": {"along b": 0.16, "at 9° from c": 0.62, "at 9° from the normal to the bc plane": 1.2}, "hole_density_of_states_mass_mₑ": 0.71, "effective_density_of_valence_states_at_300_K_per_cm3": 1.5e+19, "valence_top_at": "near k = (0.43, 0, 0.1)", "distance_to_the_next_valence_band_eV": 0.22}, "ground_state": {"method": "r²SCAN", "program": "dft", "energy_above_hull_meV_per_atom": 54, "magnetic_order": "none"}, "notes_on_the_results": {"notes": ["The gap of these bands, 0.19 eV, is well under HSE06's with spin–orbit coupling, 0.35, so a light band's mass is probably too light.", "The remaining notes are on the crystal's structure and ground state.", "In r²SCAN, a gap as narrow as this crystal's is often half the real one, or less."], "on_the_method": {"known_error": "These bands' gap is far from HSE06's, which our tests don't cover, and a light band's mass can then be off by a factor of two or more."}}, "run_times": {"this_property": ["r²SCAN single point with band energies, 6 runs (14 atoms, 81 k-points): from 10 s (bands at 56 k-points) to 32 s (bands at 112 k-points) on 16 vCPUs, summing to 2.1 min.", "r²SCAN single point with band energies (14 atoms, 81 k-points, bands at 1 k-point): 21 s on 4 vCPUs (Intel Xeon).", "BoltzTraP2, band interpolation and Boltzmann transport (14 atoms, 4 bands, 644 irreducible k-points): 31 s on 4 vCPUs (AMD EPYC).", "Together these used 38 vCPU-minutes."]}}